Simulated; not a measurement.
{"formula": "La2Ni4CuSb3", "space_group": "P-4m2", "property": "orbital make-up of the electronic states", "method": {"name": "r²SCAN, with Löwdin's projections of the states", "program": "our DFT code", "known_error": "In our tests on 61 crystals, our DFT code and VASP agreed within 0.05 eV on a centre and 1 point on a share nine times in ten, but another choice of orbitals often changes a share by 10 to 60% of itself, and typically moves a centre by 0.1 eV, or by 0.3 for an early metal's d and 0.7 for a metal's p."}, "notes": ["Our DFT code projects the states on free atoms' orbitals, made orthogonal by Löwdin's method, and our own script averages over energy, so counts and shares are approximate.", "A shell's centre is the mean energy of the middle 80% of its filled states, over all its element's atoms, and its marks are the means around their 10% and 90% points. Its count includes its share of the bonds, so a formally empty shell has one too.", "Energies are from the Fermi level, and states are counted down to −12 eV, or −17 for La 5d, Sb 5s and Sb 5p. A shell may have gaps between its marks, so its centre is a mean and needn't be a level. Weight in a distant band can pull a mark far out, and the centre too.", "Densities of states are of both spins, and are converged to about 5%, except beside narrow peaks and in dips. Those at the Fermi level are averaged over about 0.1 eV, so beside a steep edge they take in its tail.", "The rest of the states lies in shells that aren't named, such as most elements' outer s, or in no orbital, as between the atoms. Most metals' empty p shells aren't projected on, so their neighbours' counts and shares take in part of that weight.", "The d shell of La is wide enough to take in part of the neighbours' states, so its weight in the filled states and at the Fermi level can be too high.", "The f shell of La is empty in the free atom, so its count is mixed in from other states, and its weight in the filled states and at the Fermi level depends much on the projection.", "These states are calculated without spin–orbit coupling, which would split Sb 5p."], "structure": {"cell": {"a": 4.381, "c": 9.965}, "sites": [["La", "2g", 0, 0.5, 0.2482], ["Ni", "1a", 0, 0, 0], ["Ni", "1b", 0.5, 0.5, 0], ["Ni", "2g", 0, 0.5, 0.6169], ["Cu", "1c", 0.5, 0.5, 0.5], ["Sb", "1d", 0, 0, 0.5], ["Sb", "2g", 0, 0.5, 0.8694]], "relaxed_in": "r²SCAN", "starting_structure": "a calculated one from the Alexandria database"}, "values": {"filled_shells": {"La 5d": {"electrons_per_atom": 2.3, "centre_eV": -2.6, "lower_mark_eV": null, "upper_mark_eV": -0.4}, "La 4f": {"electrons_per_atom": 0.2, "centre_eV": -1.83, "lower_mark_eV": -4.7, "upper_mark_eV": -0.3}, "Ni 3d": {"electrons_per_atom": 9.0, "centre_eV": -1.74, "lower_mark_eV": -3.3, "upper_mark_eV": -0.7}, "Cu 3d": {"electrons_per_atom": 9.8, "centre_eV": -2.74, "lower_mark_eV": -3.5, "upper_mark_eV": -1.4}, "Sb 5s": {"electrons_per_atom": 1.5, "centre_eV": -10.15, "lower_mark_eV": -10.8, "upper_mark_eV": -6.9}, "Sb 5p": {"electrons_per_atom": 3.6, "centre_eV": -3.63, "lower_mark_eV": -5.4, "upper_mark_eV": -1.1}}, "states_at_the_fermi_level_per_eV_per_atom": 0.46, "mean_states_per_eV_per_atom_in_ranges_from_the_fermi_level": {"−1.5 to 0 eV": 1.27, "−0.3 to 0 eV": 0.64, "0 to 0.3 eV": 0.37, "0 to 1.5 eV": 0.39}, "shares_at_the_fermi_level_percent": {"Ni 3d": 44, "La 5d": 24, "Sb 5p": 17, "La 4f": 3, "Cu 3d": 2, "Sb 5s": 1, "the rest": 9}, "states_at_the_fermi_level_per_eV_per_atom_of_its_element": {"La 5d": 0.55, "La 4f": 0.073, "Ni 3d": 0.5, "Cu 3d": 0.093, "Sb 5s": 0.015, "Sb 5p": 0.26}}, "ground_state": {"method": "r²SCAN", "program": "our DFT code", "energy_above_hull_meV_per_atom": 17, "magnetic_order": "none"}, "notes_on_the_results": {"notes": ["Part of La 5d lies far down, among the s bands, which pull its lower mark down to −7.6 eV, so that isn't given as a value.", "Within 1.5 eV of the Fermi level the density of states, per eV and atom and averaged over about 0.1 eV, is highest (3.28) at the lower end of that range. Within 1.5 eV of the Fermi level it is lowest (0.25) at +1.30 eV."]}, "run_times": {"this_property": ["Our DFT code, r²SCAN single point with density of states (10 atoms, 256 k-points, 1,575-point k-mesh for the density of states): 41 s on 16 vCPUs (AMD EPYC)."]}}